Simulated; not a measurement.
{"series": "on bare RuO₂(110): M(NMe₂)₄ dissociates at its bond to NMe₂", "what_changes": "the central atom M", "about": "These values are gathered from the members' own records, and the series may have further members that aren't given here. A pair of members is compared in the methods that have both. The methods disagree on it if two put it in opposite orders, each by more than any stated margin, and it's otherwise too close to tell if one is within that margin. Signs are counted likewise. A percentage is null where the mean size is within the margin. Agreement between methods doesn't show that they're right.", "quantities": [{"quantity": "the adsorption energy, in eV", "methods_and_checks": ["Plane-wave PAW DFT on slabs in the DFT code, with no zero-point terms. A learned potential proposed the structures, r²SCAN+rVV10 converged them, and any other method is a single point on those. This sort of step missed our check against measurements. Against 10 barriers from the gas to the dissociation of H₂, CH₄ and NH₃ on elemental metals, derived from experiments, r²SCAN+rVV10 was off by 0.34 eV on average (55% of their mean size), and too low in 9. Of 24 differences over 0.3 eV between those cases, r²SCAN+rVV10 had the right sign in 24, and was off by 0.26 eV (35%) on average. Most of the references are for a rigid face, where ours relaxes. That of H₂ on Ru is on the way in from the gas, where ours is a later saddle. No precursor was checked. The methods' agreement is therefore also counted without them."], "members": [{"member": "Hf", "note": "Its own record lists a doubt.", "r²SCAN+rVV10": -4.8, "rev-vdW-DF2": -4.07, "RPBE": -0.25}, {"member": "Ti", "note": "Its own record lists a doubt.", "r²SCAN+rVV10": -2.69, "rev-vdW-DF2": -2.27, "RPBE": 1.08}], "agreement": {"margin": 0.03, "rev-vdW-DF2 against r²SCAN+rVV10": {"on_each_member's_sign": {"agree": 2, "disagree": 0}, "on_each_pair's_order": {"agree": 1, "disagree": 0}, "mean_difference": 0.575, "mean_absolute_difference_as_percent_of_the_mean_size": 15.4, "mean_absolute_difference_in_changes_between_members_as_percent_of_their_mean_size": 14.7}, "RPBE against r²SCAN+rVV10": {"on_each_member's_sign": {"agree": 1, "disagree": 1}, "on_each_pair's_order": {"agree": 1, "disagree": 0}, "mean_difference": 4.16, "mean_absolute_difference_as_percent_of_the_mean_size": 111.1, "mean_absolute_difference_in_changes_between_members_as_percent_of_their_mean_size": 37.0}}}, {"quantity": "the reaction energy, in eV", "methods_and_checks": ["Plane-wave PAW DFT on slabs in the DFT code, with no zero-point terms. A learned potential proposed the structures, r²SCAN+rVV10 converged them, and any other method is a single point on those. This sort of step missed our check against measurements. Against 10 barriers from the gas to the dissociation of H₂, CH₄ and NH₃ on elemental metals, derived from experiments, r²SCAN+rVV10 was off by 0.34 eV on average (55% of their mean size), and too low in 9. Of 24 differences over 0.3 eV between those cases, r²SCAN+rVV10 had the right sign in 24, and was off by 0.26 eV (35%) on average. Most of the references are for a rigid face, where ours relaxes. That of H₂ on Ru is on the way in from the gas, where ours is a later saddle. No precursor was checked. The methods' agreement is therefore also counted without them."], "members": [{"member": "Hf", "note": "Its own record lists a doubt.", "r²SCAN+rVV10": -6.49, "rev-vdW-DF2": -5.84, "RPBE": -1.72}, {"member": "Ti", "note": "Its own record lists a doubt.", "r²SCAN+rVV10": -5.73, "rev-vdW-DF2": -5.17, "RPBE": -1.06}], "agreement": {"margin": 0.03, "rev-vdW-DF2 against r²SCAN+rVV10": {"on_each_member's_sign": {"agree": 2, "disagree": 0}, "on_each_pair's_order": {"agree": 1, "disagree": 0}, "mean_difference": 0.605, "mean_absolute_difference_as_percent_of_the_mean_size": 9.9, "mean_absolute_difference_in_changes_between_members_as_percent_of_their_mean_size": 11.8}, "RPBE against r²SCAN+rVV10": {"on_each_member's_sign": {"agree": 2, "disagree": 0}, "on_each_pair's_order": {"agree": 1, "disagree": 0}, "mean_difference": 4.72, "mean_absolute_difference_as_percent_of_the_mean_size": 77.3, "mean_absolute_difference_in_changes_between_members_as_percent_of_their_mean_size": 13.2}}}]}